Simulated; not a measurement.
{"formula": "YCuSn", "space_group": "Pnma", "property": "electric field gradients and quadrupole couplings", "method": {"name": "r²SCAN", "program": "dft", "known_error": "In our tests on 74 crystals, 83 quadrupole couplings of various elements lay typically 10% from the measured ones, and within 25% four times in five, though small ones can be far off."}, "notes": ["The gradients are for atoms at rest. Vzz is the tensor's principal value of largest size. A coupling is the size of eQVzz/h, for the isotope's tabulated quadrupole moment Q (Stone, IAEA, INDC(NDS)-0833, 2021).", "Spin–orbit coupling is left out, which can move the gradients at and beside Sn. In our tests it moved some heavy elements' by next to nothing, and Bi's in Bi₂Se₃ by over half."], "caution": "Some of these results are doubtful; see the notes after them.", "values": {"sites": {"Y": {"Vzz_1e21_V_per_m2": -1.61, "asymmetry": 0.56}, "Cu": {"Vzz_1e21_V_per_m2": 1.39, "asymmetry": 0.2, "Vzz_axis": "at 88° to its shortest bond (to Sn)", "isotope": "63Cu", "quadrupole_coupling_size_MHz": 7.39, "highest_NQR_line_MHz": 3.72}, "Sn": {"Vzz_1e21_V_per_m2": 6.0, "asymmetry": 0.26}}}, "structure": {"cell": {"a": 7.346, "b": 4.505, "c": 7.76}, "sites": [["Y", "4c", 0.0044, 0.25, 0.2166], ["Cu", "4c", 0.3181, 0.25, 0.9193], ["Sn", "4c", 0.219, 0.25, 0.5904]], "relaxed_in": "r²SCAN", "starting_structure": "a calculated one from the Open Quantum Materials Database"}, "ground_state": {"method": "r²SCAN", "program": "dft", "energy_above_hull_meV_per_atom": 40, "magnetic_order": "none"}, "notes_on_the_results": {"notes": ["By Löwdin's projections, Cu's d orbitals hold 9.74 electrons, and dxy + dx²−y² − (dxz + dyz)/2 − dz² is −0.04, with z along the axis of Vzz. These counts move charge from anions to cations, so they compare only between sites with like neighbours, and to about 0.03 electron. A positive imbalance makes Vzz more positive, but uneven p orbitals, which aren't counted, often outweigh it.", "At Y and Sn, a coarser mesh of k-points may change the gradient by up to a quarter, or by 0.04 × 10²¹ V/m² where it is small.", "The remaining notes are on the crystal's structure and ground state.", "The crystal lies 40 meV per atom above another structure of this formula, one from our own calculations in space group F-43m."]}, "run_times": {"this_property": ["r²SCAN single point with electric field gradients, 2 runs (12 atoms): 13 s (350 k-points) and 20 s (672 k-points) on 16 vCPUs (Intel Xeon).", "r²SCAN single point (12 atoms, 350 k-points): 24 s on 16 vCPUs (Intel Xeon).", "Together these used 15 vCPU-minutes."]}}